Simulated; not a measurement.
{"formula": "AlP3O9", "space_group": "Cc", "property": "band gap", "method": {"name": "HSE06, without phonons or spin–orbit coupling, but for the values that name the coupling", "program": "dft"}, "notes": ["Coordinates of k are in the reciprocal axes of the conventional cell.", "The remaining notes are on the crystal's structure and ground state.", "A crystal with this formula and space group has been made, but this one began from another, predicted structure, and needn't have the same arrangement of atoms."], "values": {"band_gap_eV": 7.86, "gap_type": "indirect", "valence_top_at": "zone-boundary point k = (0.5, 0.5, −0.5)", "conduction_bottom_at": "Γ", "least_direct_gap_eV": 8.04, "least_direct_gap_at": "Γ", "band_gap_with_spin_orbit_eV": 7.86}, "structure": {"cell": {"a": 12.877, "b": 6.328, "c": 9.251, "beta": 126.28}, "sites": [["Al", "4a", 0, 0.2403, 0], ["P", "4a", 0.133, 0.1017, 0.8203], ["P", "4a", 0.2439, 0.4596, 0.7402], ["P", "4a", 0.3652, 0.0895, 0.6772], ["O", "4a", 0.0253, 0.1203, 0.837], ["O", "4a", 0.1094, 0.0323, 0.1719], ["O", "4a", 0.1476, 0.4017, 0.0905], ["O", "4a", 0.171, 0.3312, 0.8008], ["O", "4a", 0.2623, 0.0386, 0.0041], ["O", "4a", 0.2851, 0.2933, 0.6552], ["O", "4a", 0.3576, 0.4392, 0.4027], ["O", "4a", 0.4011, 0.0322, 0.3383], ["O", "4a", 0.4703, 0.1514, 0.6628]], "relaxed_in": "r²SCAN", "starting_structure": "a calculated one from the Alexandria database"}, "ground_state": {"method": "r²SCAN", "program": "dft", "energy_above_hull_meV_per_atom": 12, "band_gap_eV": 6.62, "magnetic_order": "none"}, "notes_on_the_results": {"notes": ["Spin–orbit coupling doesn't change the gap in r²SCAN on this structure, and so is taken not to change HSE06's.", "The remaining notes are on the crystal's structure and ground state.", "The crystal lies 12 meV per atom above another structure of this formula, a measured one (COD 2225399) in space group P2_1/c."], "on_the_method": {"known_error": "In our tests on 19 crystals other than halides to which it gave over 6 eV, HSE06 missed the measured gap, mostly an edge of absorption, by 0.65 eV on average, and was usually too narrow."}}, "run_times": {"this_property": ["HSE06 single point with band energies (26 atoms, 18 k-points, bands at 4 k-points): 18 s on 16 vCPUs (AMD EPYC).", "r²SCAN+SOC single point with band energies (26 atoms, 36 k-points, with a search for the band edges over many further k-points): 78 s on 16 vCPUs (AMD EPYC).", "Together these used 26 vCPU-minutes.", "Of these, the runs added for a study of the band edges with spin–orbit coupling (methods run: r²SCAN+SOC) used 21 vCPU-minutes.", "A calculation may also rest on runs that weren't added for it."]}}